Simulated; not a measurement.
{"formula": "LaHg2Cd", "space_group": "Fm-3m", "property": "Bader charges", "method": {"name": "r²SCAN, with Bader's analysis of the density", "program": "our DFT code", "known_error": "In our tests on over 100 crystals, our DFT code's and VASP's mean charges of an element differed by 0.01 e in the median, and by about 0.3 e at most, in perchlorates, where our DFT code's match a calculation with all the electrons."}, "notes": ["A Bader charge is not an oxidation state: in a salt it's usually smaller, and in an alloy it also counts how the atoms share the space.", "Our own script averages the atoms' charges, and gives any maximum of the density on a bond between two like atoms of a non-metal or metalloid to those atoms.", "Electrons between the atoms, as in an electride, count as an atom's unless the density has a maximum there.", "The values leave out spin–orbit coupling."], "structure": {"cell": {"a": 7.391}, "sites": [["La", "4a", 0, 0, 0], ["Hg", "8c", 0.25, 0.25, 0.25], ["Cd", "4b", 0.5, 0.5, 0.5]], "relaxed_in": "r²SCAN", "starting_structure": "a calculated one from the Materials Project"}, "values": {"mean_charges_e": {"La": 1.51, "Hg": -0.77, "Cd": 0.02}, "mean_basin_volumes_Å3": {"La": 22.3, "Hg": 27.9, "Cd": 22.9}}, "ground_state": {"method": "r²SCAN", "program": "our DFT code", "energy_above_hull_meV_per_atom": 0, "magnetic_order": "none"}, "run_times": {"this_property": ["Our DFT code, r²SCAN single point with Bader charges (4 atoms, 13×13×13 k-mesh): 13 s on 4 vCPUs (Intel Xeon)."]}}